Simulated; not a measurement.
{"formula": "Ba3LuIr2O9", "space_group": "P6_3/mmc", "property": "magnetic moments under pressure", "method": {"name": "r²SCAN, from cells of slightly less and more volume with the shape and atoms relaxed, at 0 K", "program": "dft", "known_error": "In our tests of r²SCAN on three strongly magnetic metals, the net moment's fall with pressure was within 12% of the measured one in two of them, but three times too small in YFe₂, and in 29 crystals whose d ln m/d ln V was 1 or more, another meta-GGA found no magnetic order in half, and typically differed by a factor of two in the rest."}, "notes": ["The values leave out spin–orbit coupling.", "The remaining notes are on the crystal's structure and ground state.", "Without a U, r²SCAN can turn an insulating oxide or halide with moments into a metal.", "r²SCAN can give a metal moments that are too large, or that the real one lacks, and can choose the wrong order."], "caution": "The crystal's structure or ground state is in some doubt; see the notes after the results.", "structure": {"cell": {"a": 5.854, "c": 14.438}, "sites": [["Ba", "2b", 0, 0, 0.25], ["Ba", "4f", "1/3", "2/3", 0.0909], ["Lu", "2a", 0, 0, 0], ["Ir", "4f", "1/3", "2/3", 0.664], ["O", "6h", 0.5084, 0.0168, 0.25], ["O", "12k", 0.1751, 0.3502, 0.5858]], "relaxed_in": "r²SCAN", "starting_structure": "a calculated one from the Materials Project"}, "values": {"log_moment_slope_with_log_volume": 1.19, "hydrostatic_bulk_modulus_GPa": 137}, "ground_state": {"method": "r²SCAN", "program": "dft", "energy_above_hull_meV_per_atom": 0, "magnetic_order": "ferromagnetic", "kind_of_order_is_decided_in_this_method": false}, "notes_on_the_results": {"notes": ["With 2% less and more volume (steps of 0.02 in ln V), and the shape and atoms relaxed, in the same magnetic order, the pressure changes by +2.87 and −2.61 GPa, which is a bulk modulus of 137 GPa. Each 1% of volume changes a by 0.37% and c by 0.26%.", "The integral of the spin density's size, which is 0.07 μB per atom, changes by −2.61% when squeezed and by +2.17% when stretched, so d ln m/d ln V is 1.19. The net moment changes by −0.024 and +0.019 μB per formula unit.", "The remaining notes are on the crystal's structure and ground state.", "The magnetic order is undecided, since the lowest states are too close to rank with confidence.", "Spin–orbit coupling takes the ground state's density of states at the Fermi level from 0.28 to 0.38 per eV per atom."]}, "run_times": {"this_property": ["r²SCAN relaxation in a fixed cell, 5 runs (30 atoms, 324 k-points, spin-polarised): from 32 s (2 steps) to 2.1 min (6 steps) on 16 vCPUs, summing to 6.1 min."]}}